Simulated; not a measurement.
{"material": "amorphous Ta₅₂Lu₂₉Al₁₉ oxide", "family": "amorphous high-κ oxides", "design": {"base": "Ta", "second": "Al", "second_percent": 19, "third": "Lu", "third_percent": 29, "fourth": null, "fourth_percent": 0, "nitrogen": 0}, "nominal_atomic_percent": {"Al": 6.29, "Lu": 9.6, "O": 66.89, "Ta": 17.22}, "method": "One cell of this glass, which learned potentials quenched from the melt and DFT then relaxed. One cell's values scatter about the glass's. Springs kept the hot anions from pairing. So fast a quench leaves more disorder than a real glass has, and the composition may really crystallise or unmix. VASP then calculated the cells in r²SCAN+rVV10 at one k-point, without spin. A cell counts as relaxed if no force is over 0.15 eV/Å. A learned potential proposes how the ions follow a strain or a field, and directions in which it slides are pinned. That can leave one cell's modulus a fifth too high. The moduli are Voigt's averages, an upper bound. Neighbours are counted within 1.32 times the cation's usual distance to its three nearest anions, and their means are over the cations. The mean bond length averages each kind of bond's median. The formation energy is from the elements' crystals and molecules, whose runs had their own cutoff and k-meshes, with no correction. The electrons' responses are plain r²SCAN's. The spectrum is of independent electrons on a finer mesh, with the empty bands raised by HSE06's shift. Tauc's line is fitted where α is 30,000 to 200,000 per cm, and no gap is given where it ends well below the cells' lowest transitions. The index is at 633 nm, from ε∞ in a finite field, with that spectrum's dispersion.", "check_against_measurements": {"summary": "Against measurements on dense films and bulk glasses of oxides and oxynitrides, this method's mean error, and its root-mean-square error in a change, were: density 1% low and 5% (45 cases); Young's modulus 18% low and 21% (29 cases); index 1% high and 3% (34 cases); dielectric constant κ 3% low and 37% (76 cases); Tauc gap 13% low and 23% (31 cases, and 1 with no value). Over amorphous materials of all sorts, they were 1% high and 2% for 50 bond lengths, and 1% high and 13% for 53 coordination numbers. No formation energy or thermal conductivity was compared.", "properties": {"density": {"bar": "met", "least_change_taken_as_resolved": "12%"}, "Young's modulus": {"bar": "missed, with an error in a change of 21% (23% among films), against a bar of 11% and 64% for predicting no change", "least_change_taken_as_resolved": "26%"}, "refractive index": {"bar": "missed, with an error in a change of 4.1% among films, against a bar of 3.5% and 19% for predicting no change", "least_change_taken_as_resolved": "7%"}, "dielectric constant κ": {"bar": "missed, with an error in a change of 37% (45% among films), against a bar of 15% and 90% for predicting no change", "least_change_taken_as_resolved": "57%"}, "Tauc gap": {"bar": "missed, with an error in a change of 23%, against a bar of 9% and 39% for predicting no change", "least_change_taken_as_resolved": "26%"}, "mean bond length": {"bar": "missed, with an error in a change of 2.7% among films, against a bar of 2% and 22% for predicting no change", "least_change_taken_as_resolved": "4%"}, "mean coordination number": {"bar": "missed, with an error in a change of 13% (15% among films), against a bar of 10% and 69% for predicting no change", "least_change_taken_as_resolved": "17%"}}}, "atoms_in_the_cell": {"Al": 7, "Lu": 10, "O": 68, "Ta": 17}, "density_g_per_cm3": 7.682, "youngs_modulus_gpa": 110.45, "mean_coordination": 5.706, "mean_bond_length_angstrom": 2.049, "formation_energy_ev_per_atom": -3.261, "bulk_modulus_gpa": 76.696, "shear_modulus_gpa": 43.83, "failures": [], "structure_from_the_learned_potential": {"cubic_cell_side_angstrom": 11.064, "positions_angstrom": {"Al": [[10.588, 10.662, 6.505], [1.685, 0.23, 2.126], [7.078, 2.906, 8.358], [4.141, 0.747, 0.569], [5.597, 9.523, 6.88], [2.547, 9.936, 7.512], [4.669, 9.286, 9.639]], "Lu": [[1.036, 9.234, 4.398], [2.568, 3.515, 2.213], [1.131, 4.627, 9.808], [8.432, 2.392, 5.662], [9.382, 7.741, 8.803], [9.463, 11.018, 3.028], [5.963, 5.436, 2.232], [9.461, 4.668, 1.161], [2.978, 4.953, 7.087], [6.503, 2.441, 1.825]], "O": [[3.629, 8.229, 10.696], [2.918, 6.769, 5.893], [7.562, 4.722, 5.851], [7.531, 1.443, 9.173], [5.329, 0.588, 1.953], [7.022, 1.403, 3.992], [7.699, 6.489, 7.89], [4.668, 3.838, 1.6], [3.143, 0.326, 6.759], [10.584, 7.754, 3.532], [3.316, 4.14, 9.017], [3.265, 3.02, 6.067], [1.149, 9.567, 6.492], [1.522, 2.699, 4.072], [1.974, 0.13, 3.954], [0.83, 4.242, 7.691], [4.996, 2.239, 10.874], [5.302, 5.721, 10.921], [7.439, 4.24, 1.254], [8.464, 1.44, 1.209], [6.209, 8.179, 5.927], [5.09, 9.146, 3.334], [4.316, 1.546, 4.338], [2.583, 4.362, 0.275], [10.22, 10.273, 4.816], [10.218, 5.674, 9.132], [8.07, 7.077, 4.827], [6.052, 8.135, 9.689], [1.876, 9.65, 9.115], [8.251, 9.431, 9.991], [4.172, 9.194, 7.886], [6.823, 10.149, 7.918], [9.706, 2.002, 3.846], [7.509, 9.962, 3.644], [0.616, 1.108, 6.275], [2.714, 1.544, 1.384], [10.07, 6.419, 6.491], [6.375, 2.462, 6.683], [7.169, 7.399, 2.223], [10.853, 8.362, 10.461], [5.986, 3.722, 3.778], [8.699, 3.49, 7.88], [10.293, 6.512, 1.234], [5.575, 6.505, 4.271], [1.663, 7.928, 1.042], [0.111, 0.982, 1.439], [4.95, 4.828, 6.042], [10.108, 3.724, 5.729], [9.266, 4.908, 3.398], [0.38, 9.879, 2.363], [9.051, 0.726, 6.895], [2.677, 8.143, 3.431], [9.749, 9.572, 7.751], [10.432, 3.318, 10.668], [5.694, 9.045, 0.899], [0.246, 3.841, 2.076], [0.498, 5.35, 4.477], [9.007, 9.156, 1.392], [9.97, 0.431, 9.778], [5.44, 10.626, 5.571], [5.187, 6.362, 7.842], [4.392, 10.833, 10.246], [4.226, 6.746, 2.102], [7.94, 6.799, 10.594], [6.199, 4.176, 9.192], [2.994, 10.21, 1.548], [1.796, 6.594, 9.152], [3.136, 4.92, 3.763]], "Ta": [[10.913, 3.508, 3.895], [3.872, 8.55, 1.637], [5.161, 3.047, 5.311], [3.576, 6.616, 4.178], [9.989, 1.561, 0.14], [8.387, 10.938, 8.53], [10.768, 8.262, 1.4], [7.402, 8.46, 0.32], [6.801, 8.247, 3.902], [2.26, 1.347, 5.487], [6.502, 6.138, 6.213], [9.934, 6.296, 4.508], [4.391, 4.002, 10.629], [10.079, 4.741, 7.46], [5.662, 0.108, 3.827], [6.313, 6.223, 9.32], [1.733, 8.135, 10.139]]}}, "structure_relaxed_by_dft": {"cubic_cell_side_angstrom": 10.967, "positions_angstrom": {"Al": [[10.477, 10.641, 6.446], [1.637, 0.27, 2.082], [7.055, 2.794, 8.355], [4.062, 0.703, 0.558], [5.537, 9.461, 6.847], [2.535, 9.912, 7.491], [4.706, 9.199, 9.548]], "Lu": [[1.029, 9.178, 4.404], [2.531, 3.524, 2.204], [1.135, 4.426, 9.737], [8.322, 2.412, 5.591], [9.371, 7.625, 8.698], [9.362, 10.933, 2.943], [5.921, 5.36, 2.25], [9.33, 4.738, 0.867], [2.936, 5.045, 7.121], [6.466, 2.356, 1.822]], "O": [[3.662, 8.112, 10.561], [2.859, 6.856, 5.854], [7.415, 4.605, 5.778], [7.693, 1.459, 9.312], [5.208, 0.561, 1.967], [6.914, 1.395, 4.024], [7.672, 6.358, 7.831], [4.623, 3.763, 1.599], [3.079, 0.431, 6.779], [10.47, 7.746, 3.511], [3.286, 3.949, 8.954], [3.197, 3.071, 6.027], [1.124, 9.576, 6.484], [1.442, 2.709, 3.994], [1.959, 0.174, 3.919], [0.831, 4.146, 7.587], [5.017, 2.163, 10.794], [5.271, 5.655, 10.863], [7.376, 4.157, 1.203], [8.295, 1.222, 1.201], [6.216, 8.135, 5.929], [5.029, 9.036, 3.325], [4.233, 1.58, 4.328], [2.598, 4.443, 0.29], [10.12, 10.238, 4.769], [10.153, 5.548, 9.141], [7.991, 6.971, 4.821], [6.072, 8.023, 9.63], [1.852, 9.549, 9.066], [8.237, 9.278, 9.871], [4.123, 9.087, 7.828], [6.666, 10.167, 7.942], [9.556, 2.029, 3.758], [7.416, 9.909, 3.614], [0.544, 1.207, 6.237], [2.643, 1.575, 1.306], [10.034, 6.41, 6.492], [6.276, 2.393, 6.725], [7.142, 7.323, 2.209], [10.814, 8.213, 10.34], [5.935, 3.696, 3.761], [8.621, 3.433, 7.793], [10.364, 6.44, 1.29], [5.532, 6.476, 4.265], [1.733, 7.869, 0.993], [0.038, 0.989, 1.351], [4.853, 4.85, 6.001], [9.951, 3.855, 5.585], [9.169, 4.953, 3.268], [0.408, 9.821, 2.337], [8.933, 0.742, 6.86], [2.616, 8.098, 3.354], [9.625, 9.468, 7.617], [10.269, 3.203, 10.479], [5.675, 8.996, 0.896], [0.209, 3.846, 1.915], [0.542, 5.346, 4.344], [8.96, 9.072, 1.356], [10.024, 0.28, 9.633], [5.239, 10.502, 5.535], [5.144, 6.285, 7.83], [4.35, 10.739, 10.117], [4.198, 6.688, 2.1], [7.936, 6.638, 10.561], [6.18, 4.085, 9.171], [2.97, 10.166, 1.495], [1.868, 6.416, 8.958], [3.152, 4.874, 3.782]], "Ta": [[10.745, 3.54, 3.724], [3.799, 8.469, 1.598], [5.105, 3.054, 5.318], [3.536, 6.597, 4.151], [9.771, 1.46, 0.038], [8.347, 10.789, 8.481], [10.736, 8.206, 1.377], [7.357, 8.349, 0.349], [6.755, 8.18, 3.898], [2.207, 1.417, 5.455], [6.44, 6.08, 6.181], [9.868, 6.254, 4.471], [4.39, 3.921, 10.546], [10.004, 4.683, 7.392], [5.548, 0.105, 3.817], [6.315, 6.109, 9.284], [1.786, 7.968, 9.98]]}}, "run_times": ["melt and quench on the learned potential PET-MAD-S 1.6 (with VASP's single points, to correct its pressure), 6 runs (97 to 103 atoms): 3,366 to 5,742 s each on 4 vCPUs (Intel Xeon).", "r²SCAN+rVV10 relaxation in VASP, 6 runs (97 to 103 atoms): 1,863 to 8,209 s each on 16 vCPUs (AMD EPYC, Intel Xeon).", "r²SCAN response to a field in VASP, 3 runs (97 to 102 atoms): 3,034 to 3,993 s each on 16 vCPUs (AMD EPYC).", "r²SCAN+rVV10 force constants in VASP, 3 runs (97 to 102 atoms): 958 to 1,068 s each on 16 vCPUs (AMD EPYC).", "r²SCAN+rVV10 elastic constants in VASP, with no result: 2,028 s on 16 vCPUs (AMD EPYC).", "HSE06 levels in VASP, 3 runs (97 to 102 atoms): 479 to 577 s each on 16 vCPUs (AMD EPYC).", "r²SCAN optical spectrum in VASP, 3 runs (97 to 102 atoms): 787 to 1,409 s each on 16 vCPUs (AMD EPYC).", "r²SCAN+rVV10 elastic constants in VASP, 4 runs (97 to 103 atoms): 1,235 to 1,750 s each on 16 vCPUs (AMD EPYC, Intel Xeon)."]}